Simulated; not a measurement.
{"formula": "SrBiO2F", "space_group": "P2_1/m", "property": "refractive index and optical absorption", "method": {"name": "r²SCAN by independent particles, moved to HSE06's gap, without excitons, local fields, phonons or spin–orbit coupling", "program": "dft", "known_error": "In our tests on 54 crystals with direct gaps over 1.2 eV, it missed the refractive index measured below the gap by 3% on average, while Abbe numbers were about a quarter too high, and absorption near the edge was often only half the measured."}, "notes": ["If p, d or f levels of Bi form a band edge, spin–orbit coupling mixes them, which can shrink the spread between polarisations.", "The onsets share the error of HSE06's gap. In our tests on 150 semiconductors to which it gave 1 to 4 eV, HSE06 missed the measured gap by 0.3 eV on average, and was up to about 1 eV too narrow in ionic ones.", "Coordinates of k are in the reciprocal axes of the conventional cell.", "The remaining notes are on the crystal's structure and ground state.", "With spin–orbit coupling a gap in r²SCAN is usually too narrow, so it needn't be nearer the real one than the gap without."], "caution": "Some of these results are doubtful; see the notes after them.", "structure": {"cell": {"a": 6.468, "b": 4.128, "c": 8.059, "beta": 118.51}, "sites": [["Sr", "2e", 0.2168, 0.25, 0.4605], ["Bi", "2e", 0.203, 0.25, 0.9613], ["O", "2e", 0.0338, 0.25, 0.672], ["O", "2e", 0.9486, 0.25, 0.0691], ["F", "2e", 0.5304, 0.25, 0.3745]], "relaxed_in": "r²SCAN", "starting_structure": "a calculated one from the Open Quantum Materials Database"}, "values": {"refractive_index_at_long_wavelengths": 1.89, "electronic_permittivity": 3.58, "refractive_index_at_589_nm": 1.95, "refractive_index_at_589_nm_by_polarisation": {"at 53° from a": 1.87, "at 25° from c": 1.98, "along b": 1.99}, "birefringence_at_long_wavelengths": 0.106, "birefringence_at_589_nm": 0.124, "abbe_number": 21, "onset_of_direct_absorption_at_1_per_μm_eV": 4.26, "onset_above_band_gap_eV": 0.5, "onset_of_direct_absorption_at_10_per_μm_eV": 4.3, "direct_absorption_at_589_nm_per_μm": 0, "efficiency_of_an_ideal_solar_cell_0.5_μm_thick_by_direct_absorption_percent": 0.0}, "ground_state": {"method": "r²SCAN", "program": "dft", "energy_above_hull_meV_per_atom": 43, "magnetic_order": "none"}, "notes_on_the_results": {"notes": ["Every transition is moved up by 0.66 eV, which makes the least direct gap 4.26 eV, as in HSE06. The band gap in HSE06 is 3.76 eV, and without phonons nothing is absorbed between the two.", "The transition across r²SCAN's least direct gap, at a point near k = (0.18, 0, −0.55), is allowed: its Kane energy 2|p|²/m is 1.26 eV, as a mean over polarisations.", "Some polarisation reaches 1 per μm at 4.26 eV, and at 4.44 eV all of them do, a spread of 0.18 eV. The first polarisation lies along a and the last nearly perpendicular to the ab plane, 87° apart.", "Up to 11 eV, the mean ε₂, smoothed, has peaks of 2.9 at 4.7 eV, 4.0 at 7.3 eV and 4.1 at 8.3 eV.", "Spin–orbit coupling, which is left out, narrows the least direct gap by 0.10 eV, and may move the onsets by as much.", "The remaining notes are on the crystal's structure and ground state.", "Without spin–orbit coupling, a wide gap in r²SCAN of an oxide of Bi is typically within about 10% of the measured edge of absorption."]}, "run_times": {"this_property": ["HSE06 single point with band energies (10 atoms, 45 k-points, bands at 9 k-points): 22 s on 16 vCPUs (AMD EPYC).", "r²SCAN single point with independent-particle optics, 2 runs (10 atoms, 96 k-points): 16 s (1 k-point for the optics, 31 empty bands) and 4.7 min (48 empty bands) on 4 vCPUs (AMD EPYC).", "Together these used 26 vCPU-minutes."]}}